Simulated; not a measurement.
{"property": "XPS core-level shifts at a defect", "host": "SiGe, ordered as zinc blende (the real alloy is random)", "formula": "SiGe", "space_group": "F-43m", "defect": "an interstitial Ge", "symbol": "Ge_i(0)", "charge": 0, "series": ["Core-level shifts of the host's atoms around native defects in SiGe, ordered as zinc blende (the real alloy is random)"], "method": "Every value is calculated by DFT, and not measured, in the plane-wave PAW program VASP 6.6.1. The cell has 216 sites, on a lattice from r²SCAN in our DFT code, with one mean-value k-point, a cutoff of 410 eV, a finer grid for the density than usual and the PAW files Ge_GW and Si_GW. The Ge that gets a hole has Ge_d_GW instead, whose d shell is in the valence, both with the hole and without, but not in the relaxation or the table of atoms. The start is the lowest state of this charge in an earlier search of many sites, shapes and spins, in r²SCAN and HSE06. Its relaxation is in the meta-GGA r²SCAN, as a closed shell. That state's bonds, charges and core levels are used to choose at most three atoms, within 5.5 Å of the defect. On that structure, r²SCAN, the screened hybrid HSE06 and the GGA PBEsol give each one's binding energy as the difference of two total energies (ΔSCF), without and with a whole core hole. Its electron leaves the cell, the valence electrons relax, and the atoms and the other core electrons are held. The hole has no spin, and there is no spin–orbit coupling. Such an energy holds a constant of the PAW file, so only its shift is given, from a reference in the same supercell. Our own code aligns each cell with the perfect one by its far atoms' core levels, and takes out the potential of a charged defect's images, as Kumagai and Oba's point charges (Phys. Rev. B 89, 195205) in the crystal's calculated static permittivity. Bader charges are from critic2, with the smooth valence density summed in the whole density's basins, so they can differ from all-electron ones. The warm-ups start from neutral atoms' density, which in a charged cell draws a harmless warning from VASP's mixer (BRMIX).", "definitions": "A positive shift is to a higher binding energy. It's that between two peaks of one sample, with one Fermi level, in the limit of few defects. A defect that moves the Fermi level also moves all the peaks together, which isn't counted. A charged defect's own potential is counted, with no screening by free carriers or by a nearby defect of the other sign. The initial-state part is from the Kohn–Sham core level in the ground state, and the screening part is the rest, which is negative where the electrons screen the hole better than at the reference. The final state is the one that an SCF with a closed shell reached, and there are no satellites, widths or intensities. Few atoms lie beside a dilute defect, so a shift doesn't show that its peak could be seen. A small v is a vacancy.", "lab_check": "This method missed its lab check, whose mark was a mean miss of 25%. On 36 shifts of a host's atom with one or two known bonds changed, r²SCAN's mean miss was 0.63 eV, or 56% of the measured shifts' mean size (59% in HSE06 and 52% in PBEsol). Of the 34 that were measured at 0.3 eV or more, it gave 33 the right sign and 1 almost no shift, but it gave the smaller shift of Si–H in silicon the wrong sign. All are lines of O, C, Si, Ge or As, so no metal's line was checked, and none was measured at a lone defect in a bulk crystal. They are of the same bond at a surface, at an interface or in a film, where its strain, screening and charge differ. Our shift was too large in 13 of the 14 where our defect was charged (mostly O–H), and too small in 15 of the 22 where it was neutral. On 6 shifts between two forms of a guest, mostly in heavily doped or implanted samples, r²SCAN's mean miss was 2.55 eV (89%), with every sign right. Most of that miss is from two shifts in SiO₂ between forms of opposite charge, which it made about 2.5 times too large.", "known_error": "In our tests in r²SCAN, a cell about twice as large moved 35 shifts at 16 charged defects by a mean 0.02 eV (1.5% of their mean size) and at most 0.08, and 12 shifts at 6 neutral ones by a mean 0.04 eV (6%) and at most 0.15, at a deep defect in silicon. A cutoff of 600 eV with harder PAW files for the light elements moved 20 shifts by a mean 0.01 eV (0.7%). Like atoms' core levels in the perfect cells differ by up to 0.04 eV, and mostly by under 0.01, so a shift of under 0.1 eV means little. Searching 47 defects again, with three times the random moves, found a state that was over 0.1 eV lower at 5 of their 154 stable charges (3%), all in oxides.", "notes": ["In the search for starts, the same atoms had a lower state as another defect, so this one is metastable.", "In r²SCAN 0.07 electrons lie in Bader basins with no nucleus, in the vacancy or in bonds, and no atom's charge counts them.", "With one k-point, atoms that should be alike beside a deep defect in silicon can differ in their places and shifts, and the most shifted of them is the one given. This host's narrow gap probably gives it the same error.", "In our tests on a few gas molecules, the frozen core of this PAW file for Si made Si 2p shifts about 10% larger than all-electron ΔSCF's in PySCF with bonds to F or Cl, and about 20% with bonds to O."], "lines": [{"line": "Ge 2p", "atom": "Ge2", "which": "part of the defect itself, on no site of Ge's own or sharing one", "neighbours_in_r²SCAN": "3 Ge at 2.43 to 2.63 Å and 4 Si at 2.49 to 2.92 Å", "Bader_charge_in_r²SCAN_e": -0.04, "against": "the line of Ge in the perfect crystal", "shift_eV": {"r²SCAN": -0.08, "HSE06": -0.07, "PBEsol": -0.05}, "agreement_between_methods": "The three methods agree that it's within 0.1 eV of zero. They span 0.03 eV.", "parts_in_r²SCAN_eV": {"initial_state": 0.08, "screening": -0.16}, "alignment_and_images_included_in_r²SCAN_eV": 0.04, "reference_sites_in_r²SCAN": [{"neighbours": "4 Si at 2.40 Å", "Bader_charge_e": -0.35}]}, {"line": "Si 2p", "atom": "Si1", "which": "part of the defect itself, on no site of Si's own or sharing one", "neighbours_in_r²SCAN": "4 Ge at 2.38 to 2.57 Å and 3 Si at 2.89 to 2.93 Å", "Bader_charge_in_r²SCAN_e": 0.06, "against": "the line of Si in the perfect crystal", "shift_eV": {"r²SCAN": -0.21, "HSE06": -0.2, "PBEsol": -0.15}, "agreement_between_methods": "The three methods agree on the sign. They span 0.06 eV, or 32% of their mean size.", "parts_in_r²SCAN_eV": {"initial_state": -0.06, "screening": -0.15}, "alignment_and_images_included_in_r²SCAN_eV": 0.04, "reference_sites_in_r²SCAN": [{"neighbours": "4 Ge at 2.40 Å", "Bader_charge_e": 0.35}]}, {"line": "Ge 2p", "atom": "Ge5", "which": "of the Ge at and around the defect, the one with the largest initial-state shift, which is bonded to the defect's own Ge", "neighbours_in_r²SCAN": "4 Si at 2.38 to 2.57 Å and 1 Ge at 2.61 Å", "Bader_charge_in_r²SCAN_e": -0.4, "against": "the line of Ge in the perfect crystal", "shift_eV": {"r²SCAN": 0.23, "HSE06": 0.24, "PBEsol": 0.21}, "agreement_between_methods": "The three methods agree on the sign. They span 0.03 eV, or 13% of their mean size.", "parts_in_r²SCAN_eV": {"initial_state": 0.36, "screening": -0.13}, "alignment_and_images_included_in_r²SCAN_eV": 0.04, "reference_sites_in_r²SCAN": [{"neighbours": "4 Si at 2.40 Å", "Bader_charge_e": -0.35}]}], "structure_in_r²SCAN": {"shape": "One Si lies between the sites, with 4 Ge at 2.38 to 2.57 Å and 3 Si at 2.89 to 2.93 Å. One Ge lies between the sites, with 3 Ge at 2.43 to 2.63 Å and 4 Si at 2.49 to 2.92 Å. A 4-fold site of Si is empty, 1.45 Å from the Si and 1.48 Å from the Ge. Those two atoms are 2.49 Å apart.", "largest_force_eV_per_Å": 0.03, "triplet_above_the_closed_shell_at_this_structure_and_k_point_eV": 1.02, "nearest_and_most_shifted_atoms": {"columns": "atom, x, y and z (Å from the defect's middle), Bader charge (e), and initial-state shift (eV; Ge 2p and Si 2p) from its own site in the perfect crystal, or for one of the defect's own atoms from its reference. The initial-state shifts of Ge are rough here, with the d shell frozen, which has moved them by up to 0.6 eV, or more than their size", "rows": ["Si1 0.876 -0.264 -0.874 +0.06 -0.06", "Ge2 -0.883 -0.252 0.888 -0.04 +0.11", "Ge3 1.471 1.962 -1.463 -0.41 -0.16", "Ge4 -1.479 2.027 1.490 -0.35 -0.15", "Ge5 1.554 -0.977 1.497 -0.40 +0.34", "Ge6 -1.493 -1.000 -1.559 -0.38 +0.34", "Si7 -0.041 -2.261 2.784 +0.39 +0.21", "Si8 2.808 -2.262 -0.087 +0.41 +0.20", "Si9 -2.858 0.587 2.852 +0.33 -0.07", "Si10 -2.800 -2.271 0.022 +0.39 +0.17", "Si11 2.852 0.570 -2.861 +0.34 -0.09", "Si12 0.061 -2.285 -2.839 +0.42 +0.14", "Ge13 -1.418 -0.845 4.172 -0.33 +0.04", "Ge14 -4.172 -0.847 1.408 -0.33 +0.05", "Ge15 4.197 -0.846 -1.444 -0.34 +0.01", "Ge16 1.433 -0.851 -4.197 -0.33 +0.03", "Ge17 -4.236 1.931 4.230 -0.39 -0.17", "Ge18 4.237 1.920 -4.242 -0.38 -0.17"]}, "primitive_cell_Å": ["2.7734 -2.7734 0.0000", "-2.7734 0.0000 -2.7734", "2.7734 2.7734 0.0000"], "supercell_matrix": [[3, 6, 3], [3, 0, 3], [3, 0, -3]], "nearest_image_Å": 16.6}, "run_times": ["r²SCAN relaxation in VASP, with core levels and a triplet's single point (217 atoms): 1,418 s on 16 vCPUs (AMD EPYC).", "r²SCAN relaxation of the perfect cell in VASP, with core levels (216 atoms): 697 s on 16 vCPUs (AMD EPYC).", "r²SCAN single point in VASP, and its Bader charges in critic2, 2 runs (216 to 217 atoms): 859 to 930 s each on 16 vCPUs (AMD EPYC).", "r²SCAN single points without a core hole and with each, in VASP, from a semilocal warm-up, 5 runs (216 to 217 atoms): 746 to 1,254 s each on 16 vCPUs (AMD EPYC, Intel Xeon).", "HSE06 single point without a core hole, in VASP, from a semilocal warm-up, 5 runs (216 to 217 atoms): 1,631 to 2,606 s each on 16 vCPUs (AMD EPYC, Intel Xeon).", "HSE06 single point with a core hole, in VASP, from a semilocal warm-up, 5 runs (216 to 217 atoms): 1,489 to 2,291 s each on 16 vCPUs (AMD EPYC).", "PBEsol single points without a core hole and with each, in VASP, from a semilocal warm-up, 5 runs (216 to 217 atoms): 280 to 543 s each on 16 vCPUs (AMD EPYC, Intel Xeon).", "PBEsol single point without a core hole, in VASP, from a semilocal warm-up (216 atoms): 227 s on 16 vCPUs (Intel Xeon)."]}